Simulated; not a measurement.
{"formula": "Fe5Ga2B2", "space_group": "Cmce", "property": "surface energy and work function", "of": {"face": "(1 1 0)", "terminations": ["Fe, with Fe at 0.34 Å and B at 0.59 Å beneath it as cut", "Fe, with B at 0.26 Å beneath it as cut"]}, "method": {"name": "r²SCAN on a slab", "program": "dft", "known_error": "In our r²SCAN tests on four faces of Fe and Ni, work functions were 0.25 to 1.0 eV too low, and Fe's mean surface energy matched measurement; other magnets' are untested."}, "notes": ["The slab was started in the crystal's magnetic order, and no other was tried at the face.", "The surface stress is rough: in our test on one face of a metal, it went from 0.8 to 1.9 N/m with the mesh and the thickness.", "The moments are sizes, for each element's outermost atoms, however deep those lie. Each is within a sphere whose radius is about 0.4 of its atom's shortest bond, so a change in that bond at the face changes the value by that alone.", "The cut breaks 26.1 Fe–Fe (2.43 to 2.88 Å), 18.3 Fe–Ga (2.54 to 2.92 Å), 15.6 Fe–B (2.14 to 2.21 Å), 5.2 Ga–Ga (2.83 Å) and 2.6 B–B (1.80 Å) bonds per nm², for the two new faces together.", "The slab's two sides differ, so its energy and stress are their means, and any pair of numbers is in the order of the terminations.", "The slab is bare and stoichiometric. A learned potential (PET-OMat) chose its cut and starting positions, from which r²SCAN relaxed it, with its middle held. A reconstruction may have been missed, and no other thickness was tried.", "The remaining notes are on the crystal's structure and ground state.", "r²SCAN puts the magnetic metals Cr, Fe and Co too low in energy beside many of their compounds, so one that has been made can seem unstable, most of all where that element is among its competing phases.", "r²SCAN can give a metal moments that are too large, or that the real one lacks, and can choose the wrong order."], "structure": {"cell": {"a": 12.871, "b": 5.538, "c": 5.473}, "sites": [["Fe", "4a", 0, 0, 0], ["Fe", "16g", 0.1067, 0.173, 0.3228], ["Ga", "8d", 0.2272, 0, 0], ["B", "8f", 0, 0.1168, 0.6145]], "relaxed_in": "r²SCAN", "starting_structure": "a calculated one from the Alexandria database", "slab": {"atoms": 108, "thickness_A": 15.3, "surface_cell": {"a": 5.47, "b": 14.01, "gamma": 90.0}}}, "values": {"mean_surface_energy_J_per_m2": 1.96, "work_function_eV": [4.17, 4.61], "mean_tensile_surface_stress_averaged_over_directions_N_per_m": 3.3, "outer_atoms_move_out_from_slab_middle_A": [{"Fe": -0.01}, {"Fe": -0.4}], "moment_within_spheres_of_topmost_atoms_μB": [{"Fe": 2.88}, {"Fe": 2.6}], "their_moment_within_spheres_in_the_crystal_μB": [{"Fe": 2.54}, {"Fe": 2.22}]}, "ground_state": {"method": "r²SCAN", "program": "dft", "energy_above_hull_meV_per_atom": 74, "magnetic_order": "antiferromagnetic"}, "notes_on_the_results": {"notes": ["Another cut of this face gives 1.95 J/m²."]}, "run_times": {"this_property": ["The learned potential PET-OMat, first guess at the structure, which DFT may not use (36 atoms): 9 s on 4 vCPUs (Intel Xeon).", "The learned potential PET-OMat, screening and relaxations of candidate slabs, 5 runs: from 9 s (at most 96 atoms) to 3.6 min (at most 112 atoms, 5 faces) on 16 vCPUs (Intel Xeon), summing to 8.4 min.", "r²SCAN relaxation in a fixed cell (36 atoms, 49 k-points, spin-polarised, cell with vacuum, 5 steps): 6 s on one H100 GPU.", "r²SCAN single point (36 atoms, 100 k-points, spin-polarised, cell with vacuum): 6 s on one H100 GPU.", "r²SCAN single point (36 atoms, 600 k-points, spin-polarised): 66 s on 16 vCPUs (AMD EPYC).", "r²SCAN relaxation in a fixed cell, 3 runs (21 k-points, spin-polarised, cell with vacuum): from 4.1 min (72 atoms, 7 steps) to 22 min (108 atoms, 6 steps) on 16 vCPUs (Intel Xeon), summing to 36 min.", "r²SCAN single point, 5 runs (spin-polarised): from 1.7 min (36 atoms, 600 k-points) to 23 min (108 atoms, 40 k-points, cell with vacuum) on 16 vCPUs (Intel Xeon), summing to 48 min.", "Together these used 25 vCPU-hours and 11 s of an H100.", "These runs were for 4 cuts of its faces together."]}}